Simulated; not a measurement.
{"formula": "Na2CuCl4", "space_group": "C2/m", "property": "magnetic ordering temperature, exchange couplings and magnons", "method": {"name": "r²SCAN+U (U = 3 eV on Cu) fit to collinear orders' energies, with a classical Monte Carlo", "program": "The DFT code and UppASD 6.0.2", "known_error": "Our tests had too few crystals with such spins to give its error."}, "notes": ["The couplings are from the energies of collinear orders, with the relaxed crystal held. 16 runs were made, in cells of up to 28 atoms. The k-meshes have 16 to 36 points.", "The magnons are from linear spin-wave theory without anisotropy.", "Without a U, this fit gave KCuF₃ five times its measured temperature, so with spins on Cu its temperatures may be far too high.", "The Curie–Weiss temperature is much rougher than an ordering temperature, and can have the wrong sign where couplings compete.", "A coupling's neighbours are the number of such pairs that an atom of its first site has, on average.", "With the same couplings, quantum spins S would have mean-field and Curie–Weiss temperatures (S + 1)/S times as large as these classical ones.", "With a U the couplings and magnons may still be too strong. Classical spins order too low, which can hide that in the temperature.", "The remaining notes are on the crystal's structure and ground state.", "In our tests on five chlorides and bromides, the gap in r²SCAN with a U was up to 1.5 eV too narrow.", "r²SCAN+U can choose the wrong magnetic order, or give one to a crystal that really has none."], "caution": "Some of these results are doubtful; see the notes after them.", "structure": {"cell": {"a": 7.979, "b": 10.749, "c": 3.877, "beta": 90.78}, "sites": [["Na", "4e", 0.25, 0.25, 0], ["Cu", "2c", 0, 0, 0.5], ["Cl", "4h", 0, 0.2184, 0.5], ["Cl", "4i", 0.2199, 0, 0.8851]], "relaxed_in": "r²SCAN+U (U = 3 eV on Cu)", "starting_structure": "a calculated one, made by putting other elements into a structure from the Materials Project or the Crystallography Open Database and relaxing it with the learned potential PET-OMat"}, "values": {"neel_temperature_K": 3.0, "mean_field_temperature_K": 4.4, "curie_weiss_temperature_K": -4.4, "model_keeps_the_order": true, "magnon_bandwidth_meV": 2.3, "fastest_magnon_speed_km_per_s": 1.8, "slowest_magnon_speed_km_per_s": 0.35, "mean_spins_with_what_they_induce_μB": {"Cu": 1.0}, "chief_couplings": [{"pair": "Cu–Cu", "distance_Å": 3.88, "neighbours": 2, "spins": "opposed", "J_meV": -0.08}, {"pair": "Cu–Cu", "distance_Å": 7.71, "neighbours": 4, "spins": "opposed", "J_meV": -0.25}]}, "ground_state": {"method": "r²SCAN+U", "program": "dft", "energy_above_hull_meV_per_atom": 15, "magnetic_order": "antiferromagnetic"}, "notes_on_the_results": {"notes": ["They are fitted to E = −Σ J e·e over pairs of unit vectors, so a positive J favours parallel spins. There are 5 couplings, out to 7.8 Å, which take in those of longer bonds. Of the couplings, 3 are too small to tell from none, and taken as none. The fit misses the energies by 0.06 meV per spin, where those energies span 1.2 meV per spin. So large a misfit could hide weak couplings that matter, so the results are rough.", "All of one atom's couplings add up to: Cu +1.14 meV. In such a sum each counts as positive where it favours this order. In the model, parallel spins lie 1.1 meV per spin above this order, with the structure held.", "In the model this order is stable against every small turn, so no spiral, canting or other order lies lower."]}, "run_times": {"this_property": ["r²SCAN+U single point, 6 runs (14 atoms, spin-polarised): from 16 s (3×3×3 k-mesh) to 27 s (36 k-points) on 4 vCPUs (Intel Xeon), summing to 2.1 min.", "r²SCAN+U single point, 10 runs (spin-polarised): from 6 s to 25 s (both of those: 28 atoms, 16 k-points) on 16 vCPUs, summing to 2.0 min.", "UppASD, classical Heisenberg Monte Carlo temperature scan with the model's ground state and spin waves (2 spins and 6 couplings per cell, supercells of some thousands of spins): 22 s on 16 vCPUs (AMD EPYC).", "Together these used 47 vCPU-minutes."]}}